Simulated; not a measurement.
{"formula": "Na2MnFeO4", "space_group": "P2/m", "property": "effective masses", "method": {"name": "r²SCAN+U without spin–orbit coupling or phonons, as the bare bands' conductivity masses, averaged over each edge's carriers at 300 K", "program": "The DFT code and BoltzTraP2 26.3.1", "known_error": "We have no test on magnets, whose masses depend strongly on the functional and the U."}, "notes": ["A carrier's mass is the harmonic mean over directions.", "The distance to the next band is the least at one k-point, among the states within 0.1 eV of the edge.", "The moments are held in their order, which a real crystal may have lost at 300 K. Another order, even of nearly the same energy, can halve or double a heavy mass.", "Values are capped at 50 mₑ. A heavier mass is only rough, and the interpolation's noise can make it far too light.", "These masses can depend strongly on the U, and with the same U two codes differed by a quarter in one of our tests. Real carriers in such a crystal may hop as small polarons, which are left out.", "The remaining notes are on the crystal's structure and ground state.", "In our tests on oxides, the gap in r²SCAN with a U missed measured ones by 0.5 eV on average, and was about as often too wide as too narrow.", "r²SCAN+U can choose the wrong magnetic order, or give one to a crystal that really has none."], "caution": "Some of these results are doubtful; see the notes after them.", "values": {"electron_mass_mₑ": 1.3, "electron_masses_by_direction_mₑ": {"along a": 0.75, "along b": 1.1, "normal to the ab plane": 49}, "electron_density_of_states_mass_mₑ": 1.9, "effective_density_of_conduction_states_at_300_K_per_cm3": 6.5e+19, "distance_to_the_next_conduction_band_of_its_spin_eV": 0.38, "hole_mass_mₑ": 1.5, "hole_masses_by_direction_mₑ": {"along b": 0.73, "along a": 1.7, "normal to the ab plane": "over 50"}, "hole_density_of_states_mass_mₑ": 2.7, "effective_density_of_valence_states_at_300_K_per_cm3": 1.1e+20, "distance_to_the_next_valence_band_of_its_spin_eV": 1.48}, "structure": {"cell": {"a": 5.146, "b": 3.095, "c": 5.549, "beta": 106.58}, "sites": [["Na", "1a", 0, 0, 0], ["Na", "1e", 0.5, 0.5, 0], ["Mn", "1f", 0, 0.5, 0.5], ["Fe", "1g", 0.5, 0, 0.5], ["O", "2m", 0.2434, 0, 0.7074], ["O", "2n", 0.2536, 0.5, 0.3035]], "relaxed_in": "r²SCAN+U (U = 1.7 eV on Mn and 2.5 eV on Fe)", "starting_structure": "a calculated one from the Alexandria database"}, "ground_state": {"method": "r²SCAN+U", "program": "dft", "energy_above_hull_meV_per_atom": 25, "magnetic_order": "antiferromagnetic", "kind_of_order_is_decided_in_this_method": false}, "notes_on_the_results": {"notes": ["Holes: 0.73 mₑ along b, 1.72 along a and over 100000 normal to the ab plane, with a harmonic mean of 1.54. Their density-of-states mass, with all bands and valleys, is 2.69 mₑ. At the edge's own wavevector, the next band of its spin lies 1.62 eV lower. Among the states within 0.1 eV of the edge, that vertical distance falls to about 1.48 eV.", "The gap of these bands, 0.51 eV, is well under HSE06's, 1.81, but HSE06 can overstate the gaps of such compounds, so either may be the nearer.", "The real crystal may be a metal, without these band edges.", "The magnetic cell is twice as large as the crystal's primitive cell. That folds the bands, so the next band can be the same one, brought from another wavevector.", "The remaining notes are on the crystal's structure and ground state.", "The magnetic order is undecided, since the lowest states are too close to rank with confidence.", "The gap depends on the order: in r²SCAN+U and on the same k-points, another state, with a net moment of 1.0 μB per formula unit, has a gap that is 0.24 eV narrower."]}, "run_times": {"this_property": ["r²SCAN+U single point with band energies, 5 runs (16 atoms, 216 k-points, spin-polarised): from 19 s (bands at 177 k-points) to 48 s (bands at 320 k-points) on 16 vCPUs (Intel Xeon), summing to 2.4 min.", "BoltzTraP2, band interpolation and Boltzmann transport (16 atoms, 6 bands, 495 irreducible k-points): 7 s on 4 vCPUs (AMD EPYC).", "Together these used 39 vCPU-minutes."]}}